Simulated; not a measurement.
{"formula": "Mg4PdAu3", "space_group": "R-3m", "property": "plasma frequency and Fermi velocity", "method": {"name": "r²SCAN", "program": "The DFT code and BoltzTraP2 26.3.1", "known_error": "In our tests on 28 metals, its plasma frequencies missed the measured ones by 13% in the median and were mostly too high, most of all in the magnets Fe and FeSn, at 1.7 and 2.6 times the measured."}, "notes": ["BoltzTraP2 interpolated the bands from 1030 irreducible k-points. The sums over the Fermi surface are at 300 K, without spin–orbit coupling. The plasma frequency is Drude's, unscreened. All electrons are taken to have one mean free path λ, which isn't calculated. Correlations that make electrons heavier are left out."], "values": {"plasma_frequency_eV": 7.17, "rms_fermi_velocity_1e5_m_per_s": 11.5, "resistivity_times_mean_free_path_1e-16_ohm_m2": 11.5, "lowest_plasma_frequency_eV": 6.18, "highest_plasma_frequency_eV": 7.61, "resistivity_times_mean_free_path_along_best_axis_1e-16_ohm_m2": 10.4, "resistivity_times_mean_free_path_along_worst_axis_1e-16_ohm_m2": 14.8}, "structure": {"cell": {"a": 4.578, "c": 22.526}, "sites": [["Mg", "6c", 0, 0, 0.1241], ["Mg", "6c", 0, 0, 0.3745], ["Pd", "3a", 0, 0, 0], ["Au", "3b", 0, 0, 0.5], ["Au", "6c", 0, 0, 0.2526]], "relaxed_in": "r²SCAN", "starting_structure": "a calculated one from the Alexandria database"}, "ground_state": {"method": "r²SCAN", "program": "dft", "energy_above_hull_meV_per_atom": 0, "magnetic_order": "none"}, "notes_on_the_results": {"notes": ["The plasma frequency is 7.61 eV in the ab plane and 6.18 along c, with a root mean square of 7.17. On their own k-mesh, these sums have 0.25 states per eV and atom at the Fermi level.", "The resistivity times λ is 10.4 × 10⁻¹⁶ Ω m² in the ab plane and 14.8 along c, with a harmonic mean of 11.5."]}, "run_times": {"this_property": ["r²SCAN single point with band energies, 2 runs (8 atoms, 392 k-points): 18 s (bands at 144 k-points) and 19 s (bands at 58 k-points) on 4 vCPUs (AMD EPYC).", "r²SCAN single point with band energies, 5 runs (8 atoms, 392 k-points): from 11 s to 19 s (both of those: bands at 320 k-points) on 16 vCPUs (AMD EPYC), summing to 67 s.", "BoltzTraP2, band interpolation and Boltzmann transport, 4 runs (8 atoms, 5 bands): from 9 s (58 irreducible k-points) to 21 s (1,030 irreducible k-points) on 4 vCPUs (AMD EPYC), summing to 59 s.", "Together these used 24 vCPU-minutes."]}}